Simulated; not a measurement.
{"formula": "MoNi5Pt6", "space_group": "Immm", "property": "electric field gradients and quadrupole couplings", "method": {"name": "r²SCAN", "program": "our DFT code", "known_error": "These runs use our DFT code's usual PAW data, as the ground state did."}, "notes": ["The gradients are for atoms at rest. Vzz is the tensor's principal value of largest size. A coupling is the size of eQVzz/h, for the isotope's tabulated quadrupole moment Q (Stone, IAEA, INDC(NDS)-0833, 2021). A site's number counts its element's sites in the structure's order.", "Spin–orbit coupling is left out, which can move the gradients at and beside Pt. In our tests it moved some heavy elements' by next to nothing, and Bi's in Bi₂Se₃ by over half.", "The gradients are those of the magnetic state, whose order, uneven filling of the orbitals or slight distortion can give a site a gradient or an asymmetry that the structure's symmetry forbids. Where it makes a site's atoms differ, the largest is given. An NQR line leaves out the hyperfine field of that order, which would split it.", "The remaining notes are on the crystal's structure and ground state.", "r²SCAN can give a metal moments that are too large, or that the real one lacks, and can choose the wrong order."], "caution": "Some of these results are doubtful; see the notes after them.", "structure": {"cell": {"a": 3.824, "b": 7.294, "c": 11.552}, "sites": [["Mo", "2a", 0, 0, 0], ["Ni", "2d", 0.5, 0, 0.5], ["Ni", "4i", 0, 0, 0.3314], ["Ni", "4j", 0.5, 0, 0.1587], ["Pt", "4h", 0, 0.2436, 0.5], ["Pt", "8l", 0, 0.2531, 0.1681]], "relaxed_in": "r²SCAN", "starting_structure": "a calculated one from the Alexandria database"}, "values": {"sites": {"Mo": {"Vzz_1e21_V_per_m2": 1.11, "asymmetry": 0.42, "isotope": "95Mo", "quadrupole_coupling_size_MHz": 0.592, "highest_NQR_line_MHz": 0.172}, "Ni1": {"Vzz_1e21_V_per_m2": -8.08, "asymmetry": 0.17, "isotope": "61Ni", "quadrupole_coupling_size_MHz": 31.7, "highest_NQR_line_MHz": 15.9}, "Ni2": {"Vzz_1e21_V_per_m2": 4.8, "asymmetry": 0.89, "isotope": "61Ni", "quadrupole_coupling_size_MHz": 18.8, "highest_NQR_line_MHz": 10.6}, "Ni3": {"Vzz_1e21_V_per_m2": 2.32, "asymmetry": 0.99, "isotope": "61Ni", "quadrupole_coupling_size_MHz": 9.07, "highest_NQR_line_MHz": 5.23}, "Pt1": {"Vzz_1e21_V_per_m2": 7.32, "asymmetry": 0.62, "Vzz_axis": "along b"}, "Pt2": {"Vzz_1e21_V_per_m2": 7.5, "asymmetry": 0.12, "Vzz_axis": "at 48° to its shortest bond (to Ni)"}}}, "ground_state": {"method": "r²SCAN", "program": "our DFT code", "energy_above_hull_meV_per_atom": 6, "magnetic_order": "ferrimagnetic"}, "notes_on_the_results": {"notes": ["By Löwdin's projections in our DFT code, Pt1's d orbitals hold 8.94 electrons, and dxy + dx²−y² − (dxz + dyz)/2 − dz² is −0.02, with z along the axis of Vzz; Pt2's d orbitals hold 8.98 electrons, and dxy + dx²−y² − (dxz + dyz)/2 − dz² is −0.04, with z along the axis of Vzz. These counts move charge from anions to cations, so they compare only between sites with like neighbours, and to about 0.03 electron. A positive imbalance makes Vzz more positive, but uneven p orbitals, which aren't counted, often outweigh it.", "The gradient at Pt1 and Pt2 is what is left of large parts that cancel.", "The gradient at Ni1, Ni2 and Ni3 is less sure than the known error says. In our repeats of gradients over 0.3 × 10²¹ V/m² that passed our other checks, our DFT code's and VASP's sizes differed by over a quarter at 17 of 48 sites of Ni, against 4% of the sites of most other elements.", "At Mo, Ni1, Ni2 and Ni3, a coarser mesh of k-points may change the gradient by up to a quarter, or by 0.04 × 10²¹ V/m² where it is small.", "We haven't compared a gradient at Pt1 and Pt2 with measurement, so the known error doesn't cover it.", "Where the asymmetry is near 1, Vzz's sign and axis say little."]}, "run_times": {"this_property": ["Our DFT code, r²SCAN single point with electric field gradients (12 atoms, 1,152 k-points, spin-polarised): 83 s on 16 vCPUs (Intel Xeon).", "Our DFT code, r²SCAN single point with electric field gradients on a coarser k-mesh as a check (12 atoms, 540 k-points, spin-polarised): 6.2 min on 4 vCPUs (Intel Xeon).", "Our DFT code, r²SCAN single point (12 atoms, 540 k-points, spin-polarised): 1.7 min on 16 vCPUs (Intel Xeon).", "Together these used 74 vCPU-minutes."]}}